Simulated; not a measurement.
{"formula": "Ag3Au4Ga4", "space_group": "P-1", "property": "electric field gradients and quadrupole couplings", "method": {"name": "r²SCAN", "program": "dft", "known_error": "These runs use's own PAW data, which differ from the ground state's."}, "notes": ["The gradients are for atoms at rest. Vzz is the tensor's principal value of largest size. A coupling is the size of eQVzz/h, for the isotope's tabulated quadrupole moment Q (Stone, IAEA, INDC(NDS)-0833, 2021). A site's number counts its element's sites in the structure's order.", "Spin–orbit coupling is left out, which can move the gradients at and beside Au. In our tests it moved some heavy elements' by next to nothing, and Bi's in Bi₂Se₃ by over half.", "The remaining notes are on the crystal's structure and ground state.", "The crystal's structure is within 0.1 Å of space group Immm."], "caution": "Some of these results are doubtful; see the notes after them.", "structure": {"cell": {"a": 2.998, "b": 4.554, "c": 14.209, "alpha": 99.04, "beta": 96.26, "gamma": 90.21}, "sites": [["Ag", "1a", 0, 0, 0], ["Ag", "2i", 0.1407, 0.6418, 0.2805], ["Au", "2i", 0.3164, 0.8142, 0.6308], ["Au", "2i", 0.4508, 0.4509, 0.9006], ["Ga", "2i", 0.269, 0.2678, 0.5362], ["Ga", "2i", 0.4058, 0.9093, 0.8167]], "relaxed_in": "r²SCAN", "starting_structure": "a calculated one from the Alexandria database"}, "values": {"sites": {"Ag1": {"Vzz_1e21_V_per_m2": 2.54, "asymmetry": 0.57}, "Ag2": {"Vzz_1e21_V_per_m2": -0.65, "asymmetry": 0.57}, "Au1": {"Vzz_1e21_V_per_m2": 7.28, "asymmetry": 0.99, "isotope": "197Au", "quadrupole_coupling_size_MHz": 96.2, "highest_NQR_line_MHz": 55.4}, "Au2": {"Vzz_1e21_V_per_m2": -6.68, "asymmetry": 0.33, "Vzz_axis": "towards a neighbouring Au", "isotope": "197Au", "quadrupole_coupling_size_MHz": 88.3, "highest_NQR_line_MHz": 44.9}, "Ga1": {"Vzz_1e21_V_per_m2": 4.1, "asymmetry": 0.21, "isotope": "69Ga", "quadrupole_coupling_size_MHz": 17.0, "highest_NQR_line_MHz": 8.55}, "Ga2": {"Vzz_1e21_V_per_m2": 9.44, "asymmetry": 0.08, "isotope": "69Ga", "quadrupole_coupling_size_MHz": 39.0, "highest_NQR_line_MHz": 19.5}}}, "ground_state": {"method": "r²SCAN", "program": "dft", "energy_above_hull_meV_per_atom": 79, "magnetic_order": "none"}, "notes_on_the_results": {"notes": ["At Au1, a coarser mesh of k-points changes the gradient by 8%.", "At Au2, a coarser mesh of k-points changes the gradient by 7%.", "By Löwdin's projections in the DFT code, Au1's d orbitals hold 9.62 electrons, and dxy + dx²−y² − (dxz + dyz)/2 − dz² is −0.08, with z along the axis of Vzz; Au2's d orbitals hold 9.70 electrons, and dxy + dx²−y² − (dxz + dyz)/2 − dz² is −0.01, with z along the axis of Vzz. These counts move charge from anions to cations, so they compare only between sites with like neighbours, and to about 0.03 electron. A positive imbalance makes Vzz more positive, but uneven p orbitals, which aren't counted, often outweigh it.", "The gradient at Au1 and Au2 is less sure than the known error says. Those of linear gold(I) were 11 to 38% too small, and those of square-planar gold(III) up to 1.9 mm/s off, most of all where the measured one is near zero.", "At Ag1, Ag2, Ga1 and Ga2, a coarser mesh of k-points may change the gradient by up to a quarter, or by 0.04 × 10²¹ V/m² where it is small.", "Where the asymmetry is near 1, Vzz's sign and axis say little."]}, "run_times": {"this_property": ["r²SCAN single point with electric field gradients (11 atoms, 1,008 k-points): 22 s on 16 vCPUs (AMD EPYC).", "r²SCAN single point with electric field gradients on a coarser k-mesh as a check (11 atoms, 486 k-points): 88 s on 4 vCPUs (Intel Xeon).", "r²SCAN single point (11 atoms, 486 k-points): 66 s on 16 vCPUs (Intel Xeon).", "Together these used 29 vCPU-minutes."]}}